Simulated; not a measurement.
{"formula": "C8H6Cl2O2", "space_group": "P-1", "property": "band gap", "method": {"name": "HSE06, without phonons or spin–orbit coupling, but for the values that name the coupling", "program": "dft", "known_error": "In our tests on crystals of molecules or rare-gas atoms, HSE06's gap was 2 to 4.6 eV narrower than our G₀W₀'s and 3.8 narrower than one measured band gap, though 0.3 above one edge of absorption."}, "notes": ["HSE06's band edges were sought on its k-mesh, at points where the ground state's bands lie at or near their edges, and where its own levels pointed to a narrower gap. So a place that symmetry doesn't fix is usually taken from those bands, and is only rough.", "Coordinates of k are in the reciprocal axes of the conventional cell."], "values": {"band_gap_eV": 4.37, "gap_type": "indirect", "valence_top_at": "Γ", "conduction_bottom_at": "zone-boundary point k = (0.5, 0.5, 0)", "least_direct_gap_eV": 4.54, "least_direct_gap_at": "near k = (0.05, 0.26, −0.35)", "band_gap_with_spin_orbit_eV": 4.36}, "structure": {"cell": {"a": 3.716, "b": 6.968, "c": 15.672, "alpha": 76.91, "beta": 88.74, "gamma": 82.39}, "sites": [["C", "2i", 0.0067, 0.1375, 0.1529], ["C", "2i", 0.0401, 0.7312, 0.2203], ["C", "2i", 0.103, 0.1377, 0.7283], ["C", "2i", 0.12, 0.9331, 0.7632], ["C", "2i", 0.1563, 0.0065, 0.1032], ["C", "2i", 0.1711, 0.8037, 0.1376], ["C", "2i", 0.2252, 0.2336, 0.6394], ["C", "2i", 0.2661, 0.2266, 0.4903], ["H", "2i", 0.0113, 0.7039, 0.8733], ["H", "2i", 0.0513, 0.573, 0.2469], ["H", "2i", 0.1099, 0.3723, 0.4675], ["H", "2i", 0.2071, 0.1258, 0.4505], ["H", "2i", 0.2587, 0.0633, 0.0384], ["H", "2i", 0.4465, 0.7584, 0.5105], ["O", "2i", 0.1583, 0.1376, 0.5782], ["O", "2i", 0.3603, 0.3869, 0.6244], ["Cl", "2i", 0.309, 0.7566, 0.7079], ["Cl", "2i", 0.3599, 0.6379, 0.0759]], "relaxed_in": "r²SCAN+rVV10", "starting_structure": "a measured one from the Crystallography Open Database"}, "ground_state": {"method": "r²SCAN+rVV10", "program": "dft", "energy_above_hull_meV_per_atom": 268, "band_gap_eV": 3.55, "magnetic_order": "none"}, "notes_on_the_results": {"notes": ["The gap with spin–orbit coupling is HSE06's, less the 0.01 eV that the coupling takes from the gap in r²SCAN on this structure.", "The remaining notes are on the crystal's structure and ground state.", "Its volume ends 5% smaller than in the measured structure from which it began. The calculation leaves out thermal and zero-point expansion."]}, "run_times": {"this_property": ["HSE06 single point with band energies (36 atoms, 18 k-points, bands at 10 k-points): 23 s on 16 vCPUs (AMD EPYC).", "r²SCAN single point, 2 runs (36 atoms): 7 s (30 k-points) and 11 s (100 k-points) on 16 vCPUs (AMD EPYC).", "r²SCAN single point with band energies, 2 runs (36 atoms, 30 k-points): 9 s (bands at 60 k-points) and 46 s (bands at 102 k-points) on 16 vCPUs.", "r²SCAN+SOC single point with band energies (36 atoms, 30 k-points, with a search for the band edges over many further k-points): 27 s on 16 vCPUs (AMD EPYC).", "Together these used 33 vCPU-minutes.", "Of these, the runs added for a study of the band edges with spin–orbit coupling (methods run: r²SCAN, r²SCAN+SOC) used 27 vCPU-minutes.", "A calculation may also rest on runs that weren't added for it."]}}